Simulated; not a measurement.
{"formula": "Na2H2S", "space_group": "I4/mmm", "property": "refractive index and optical absorption", "method": {"name": "r²SCAN by independent particles, moved to HSE06's gap, without excitons, local fields, phonons or spin–orbit coupling", "program": "dft", "known_error": "In our tests on 54 crystals with direct gaps over 1.2 eV, it missed the refractive index measured below the gap by 3% on average, while Abbe numbers were about a quarter too high, and absorption near the edge was often only half the measured."}, "notes": ["Coordinates of k are in the reciprocal axes of the conventional cell.", "The remaining notes are on the crystal's structure and ground state.", "The gap in r²SCAN is typically 20 to 30% too narrow, by our tests."], "values": {"refractive_index_at_long_wavelengths": 1.84, "electronic_permittivity": 3.4, "refractive_index_at_589_nm": 1.9, "refractive_index_at_589_nm_by_polarisation": {"across c": 1.84, "along c": 2.03}, "birefringence_at_long_wavelengths": 0.163, "birefringence_at_589_nm": 0.191, "abbe_number": 20, "onset_of_direct_absorption_at_1_per_μm_eV": 4.85, "onset_above_band_gap_eV": 0.06, "onset_of_direct_absorption_at_10_per_μm_eV": 4.94, "direct_absorption_at_589_nm_per_μm": 0, "efficiency_of_an_ideal_solar_cell_0.5_μm_thick_by_direct_absorption_percent": 0.0}, "structure": {"cell": {"a": 4.764, "c": 6.423}, "sites": [["Na", "4d", 0, 0.5, 0.25], ["H", "4e", 0, 0, 0.4414], ["S", "2a", 0, 0, 0]], "relaxed_in": "r²SCAN", "starting_structure": "a calculated one from the Alexandria database"}, "ground_state": {"method": "r²SCAN", "program": "dft", "energy_above_hull_meV_per_atom": 39, "magnetic_order": "none"}, "notes_on_the_results": {"notes": ["Every transition is moved up by 0.49 eV, which makes the least direct gap 4.85 eV, as in HSE06. The band gap in HSE06 is 4.79 eV, and without phonons nothing is absorbed between the two.", "The transition across r²SCAN's least direct gap, at the zone-boundary point k = (0.5, 0, 0.5), is allowed: its Kane energy 2|p|²/m is 4.26 eV, as a mean over polarisations (1.3 across c and 10 along c). Another strong transition lies only 0.11 eV higher, and isn't counted.", "The polarisations' onsets lie close together: their spread, from where one reaches 1 per μm to where all do, is 0.01 eV.", "Up to 12 eV, the mean ε₂, smoothed by 0.1 eV, has peaks of 5.7 at 5.5 eV and 7.6 at 7.5 eV.", "The onsets share the error of HSE06's gap. In our tests on crystals other than halides to which it gave 4 to 6 eV, HSE06 missed 14 measured band gaps by 0.4 eV on average, nearly always too narrow, and 28 edges of absorption by as much, either way."]}, "run_times": {"this_property": ["HSE06 single point with band energies (5 atoms, 75 k-points, bands at 5 k-points): 7 s on 16 vCPUs (Intel Xeon).", "r²SCAN single point with independent-particle optics (5 atoms, 6×6×6 k-mesh, 30 bands, k·p interpolation between the k-points): 16 s on 4 vCPUs (Intel Xeon).", "r²SCAN single point with independent-particle optics (5 atoms, 6×6×6 k-mesh, 1 k-point for the optics, 10 empty bands): 6 s on 4 vCPUs (Intel Xeon).", "Together these used 3.3 vCPU-minutes."]}}